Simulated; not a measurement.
{"formula": "BaCu2SnS4", "space_group": "P3_121", "property": "surface energy and band edges", "of": {"face": "(1 0 -1 1)", "terminations": ["half a plane of S, with Ba at 0.27 Å beneath it as cut", "half a plane of S, with Ba at 0.21 Å beneath it as cut"]}, "method": {"name": "r²SCAN on a slab", "program": "dft"}, "notes": ["The cut leaves half of one plane on each side, and a face that ends in a whole plane can have very different values.", "The cut breaks 8.5 Ba–S (3.21 to 3.32 Å), 5.6 Cu–S (2.31 to 2.36 Å) and 0.5 Sn–S (2.43 Å) bonds per nm², for the two new faces together.", "The slab's two sides differ, so its energy and stress are their means, and any pair of numbers is in the order of the terminations.", "The slab is bare and stoichiometric. A learned potential (PET-OMat) chose its cut.", "The values leave out spin–orbit coupling.", "The remaining notes are on the crystal's structure and ground state.", "r²SCAN puts Cu's and Ag's filled d levels too high, so such a compound's gap is typically 0.6 to 1.1 eV too narrow, and can close."], "caution": "Some of these results are doubtful; see the notes after them.", "structure": {"cell": {"a": 6.389, "c": 15.718}, "sites": [["Ba", "3a", 0.4261, 0, "1/3"], ["Cu", "6c", 0.0635, 0.4321, 0.4214], ["Sn", "3b", 0.2945, 0, "5/6"], ["S", "6c", 0.0601, 0.5582, 0.0469], ["S", "6c", 0.1124, 0.7653, 0.502]], "relaxed_in": "r²SCAN", "starting_structure": "a calculated one from the Materials Project", "slab": {"atoms": 144, "thickness_A": 15.7, "surface_cell": {"a": 12.78, "b": 16.97, "gamma": 79.1}}}, "values": {"mean_surface_energy_J_per_m2": null, "ionisation_energy_eV": null, "electron_affinity_eV": null}, "ground_state": {"method": "r²SCAN", "program": "dft", "energy_above_hull_meV_per_atom": 0, "magnetic_order": "none"}, "notes_on_the_results": {"notes": ["As cut, the slab has an electric field inside, from a polar cut or from charge that passes between its sides, and it wasn't relaxed. Another termination of this face needn't have one. Such a field tilts a slab's levels, and makes its energy depend on its thickness. So its figures are unreliable, and none is given as a value."], "on_the_method": {"known_error": "None applies, since it gives no value."}}, "run_times": {"this_property": ["The learned potential PET-OMat, first guess at the structure, which DFT may not use (24 atoms): 8 s on 4 vCPUs (AMD EPYC).", "The learned potential PET-OMat, screening and relaxations of candidate slabs, 3 runs (at most 128 atoms): from 2.4 min (1 face) to 13 min (13 faces) on 16 vCPUs, summing to 23 min.", "r²SCAN single point, 29 runs: from 21 s (48 atoms, 6 k-points, cell with vacuum) to 12 min (144 atoms, 18 k-points, cell with vacuum) on 16 vCPUs, summing to 98 min.", "r²SCAN single point, 2 runs (24 atoms, 70 k-points): 1.7 to 1.9 min each on 4 vCPUs (AMD EPYC).", "r²SCAN relaxation in a fixed cell, 8 runs (cell with vacuum): from 50 s (48 atoms, 8 k-points, 5 steps) to 9.4 min (96 atoms, 12 k-points, 8 steps) on 16 vCPUs (AMD EPYC), summing to 27 min.", "r²SCAN relaxation in a fixed cell, 2 runs (144 atoms, 12 k-points, cell with vacuum): 6.7 min (6 steps) and 8.2 min (7 steps) on 32 vCPUs (AMD EPYC).", "r²SCAN single point with band energies, 4 runs (cell with vacuum): from 2.8 min (72 atoms, 10 k-points, bands at 17 k-points) to 15 min (144 atoms, 18 k-points, bands at 11 k-points) on 16 vCPUs (AMD EPYC), summing to 36 min.", "r²SCAN single point with band energies, 2 runs (24 atoms, bands at 1 k-point): 21 s (36 k-points) and 27 s (50 k-points) on 4 vCPUs (AMD EPYC).", "HSE06 single point with band energies (24 atoms, 36 k-points, bands at 1 k-point): 1.7 min on 16 vCPUs (Intel Xeon).", "HSE06 single point (96 atoms, 4 k-points, cell with vacuum): 11 min on 32 vCPUs (Intel Xeon).", "HSE06 single point, 3 runs (cell with vacuum): from 2.8 min (48 atoms, 6 k-points) to 31 min (96 atoms, 4 k-points) on 16 vCPUs, summing to 38 min.", "Together these used 74 vCPU-hours.", "These runs were for 6 cuts of its faces together."]}}